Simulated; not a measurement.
{"formula": "TiB", "space_group": "Pnma", "property": "relaxed structure and ground state", "method": {"name": "BLYP", "program": "dft", "in_general": "The crystal is relaxed with density functional theory in a plane-wave PAW code, using BLYP, a GGA functional, with spin. DFT starts from a learned potential's guess (PET-MAD or PET-OMat) where that lies near the starting structure, and from the starting structure too where the guess goes far. A few collinear magnetic orders are tried wherever a moment survives, and the relaxation keeps the starting symmetry unless such an order lowers it. All this is at 0 K, for perfectly ordered crystals, without zero-point energy, spin–orbit coupling, a Hubbard U or long-range dispersion forces."}, "structure": {"cell": {"a": 6.18, "b": 3.069, "c": 4.617}, "sites": [["Ti", "4c", 0.1771, 0.25, 0.1223], ["B", "4c", 0.0296, 0.25, 0.5959]], "relaxed_in": "BLYP", "starting_structure": "a measured one from the Crystallography Open Database", "before_relaxation": {"space_group": "Pnma", "cell": {"a": 6.12, "b": 3.06, "c": 4.56}, "sites": [["Ti", "4c", 0.177, 0.25, 0.123], ["B", "4c", 0.029, 0.25, 0.603]]}}, "values": {"volume_Å3_per_atom": 10.94, "density_g_per_cm3": 4.45, "formation_energy_eV_per_atom": -0.749, "band_gap_eV": 0.0, "magnetic_order": "none"}, "measured": ["Measured at an unlisted temperature: a = 6.120 Å, b = 3.060 Å and c = 4.560 Å (Wyckoff, Crystal Structures, volume 1, 1963; COD 9008946). The relaxed volume is 2.5% larger. In the measured cell, the relaxed fractional coordinates put every atom within 0.04 Å of its measured place."], "notes_on_the_results": {"notes": ["Relaxed TiB: space group Pnma, 8 atoms in the primitive cell, 10.94 Å³ per atom, 4.45 g/cm³", "Neighbours: Ti has 7 B at 2.37 to 2.60 Å and 10 Ti at 2.90 to 3.31 Å. B has 2 B at 1.81 Å (116° apart) and 7 Ti at 2.37 to 2.60 Å.", "Formation energy: −0.749 eV per atom, from hcp Ti (space group P6_3/mmc) and α-rhombohedral B (space group R-3m).", "Magnetism: no moments. No lower state came from starting with parallel spins.", "Band gap (BLYP): none, so it is a metal. The density of states at the Fermi level, averaged over about 0.1 eV, is 0.54 per eV per atom."]}, "run_times": {"this_calculation": ["BLYP single point, 5 runs (8 atoms): from 4 s (108 k-points, spin-polarised) to 12 s (960 k-points) on 4 vCPUs (AMD EPYC), summing to 38 s.", "BLYP relaxation (8 atoms, 432 k-points, 6 steps): 7 s on 4 vCPUs (AMD EPYC).", "BLYP single point with band energies (8 atoms, 500 k-points, bands at 405 k-points): 7 s on 4 vCPUs (AMD EPYC).", "Together these used 3.5 vCPU-minutes."]}}